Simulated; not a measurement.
{"subject": "A step of wet etching: the In–N bond of InCl₂(H₂O)–NH₂, attacked in water by OH⁻, with 3 further water molecules", "context": "The cluster is a free molecule that stands for one site of InN, with no lattice to hold it. A metal starts with at most four neighbours here, fewer than it has in many solids, and so may react far more easily than its film. Its levels include its uptake of water, which is taken to be fast, so they aren't like for like with a nonmetal's. It can take up only the case's own few waters, which it shares with any second metal, so it may still have too few. The etchant is met in TMAH, KOH and ammonia baths. Clusters and etchants are crossed systematically, so this needn't be a workable etch, and one step's rate isn't a film's etch rate.", "cluster_smiles": "[OH2]->[In:1]([Cl])([Cl])[NH2:2]", "etchant_smiles": "[OH-:3]", "numbered_atoms": "1 is the centre, 2 leaves it, and 3 or an atom like it attacks. Protons on N, O, S and halogens are free to move, so the names are of the starting forms.", "total_charge": -1, "method": {"search": "A learned potential (OrbMol-v2), with a correction for the solvent that we fitted to DFT, searched at random for the complexes, intermediates and saddles, with protons passing directly or by way of the other molecules. It kept only paths on which the named etchant breaks the named bond, though a water may bind the centre too, and which leave the cluster's other bonds whole. So an attack by another of the molecules, on another bond or on a capping group may be faster. Most of that search ran on a quicker network that we taught to copy the potential, which then refined the lowest. A second search tried more of the waters on each metal, and other ways of sharing them and their protons, at the minima and saddles of the likelier paths, and a third did so again at those that then seemed to decide the barrier. DFT converged those that seemed clearly lower, and ωB97M-V chose among them. B3LYP-D4 binds each of a metal's ligands about 10 kJ/mol more weakly than ωB97M-V. That, and its liking for H₃O⁺, were then allowed for in choosing those forms, the paths and the side wells. All structures are closed shells, so no path by way of radicals, or of the solid's own electrons and holes, was searched.", "structures_and_vibrations": "B3LYP-D4 in PySCF, in a C-PCM continuum of water with SMD's radii (but at least 2 Å for metals), then converged the lowest candidates, followed each saddle downhill to both its ends by relaxations in short steps, and gave the vibrations, by differences of its forces. Its basis is def2-SVP on H to F, and def2-TZVP on heavier atoms without the main groups' f functions, with diffuse functions on N, chalcogens and halogens. Every structure, vibration and energy here is from DFT or beyond. ", "energies": "Final energies are single points by PySCF, in the def2-TZVPD basis with density fitting, in SMD's continuum of water at 25 °C, with SMD18's radii for Br and I and at least 2 Å for each metal. Elements past Kr have def2's scalar-relativistic core potentials, and there is no other relativity, no spin–orbit coupling and no counterpoise correction. The second continuum is C-PCM, with 1.2 times the van der Waals radii (1.32 Å for H, and at least 2.4 Å for metals) and no surface tensions. The values in a vacuum are on the same structures. There most ions with two or more negative charges don't bind their last electrons, which only the basis holds in. CCSD(T) is a composite estimate of its basis limit in a vacuum, with ωB97M-V's solvation energy added: Hartree–Fock in quadruple zeta, MP2's correlation extrapolated from triple and quadruple zeta (both by PySCF), and Psi4's DLPNO-CCSD(T) less its local MP2 in triple zeta, with its normal cut-offs, but for a tight one on pairs and looser ones on triples. The bases are jun-cc-pV(n+d)Z for H, B to F and Al to Cl, cc-pwCVnZ for the d block, and aug-cc-pwCVnZ less its highest diffuse shell for the heavier p block, with core potentials from Cu on. The d block's outer cores and the heavier p block's d shells are correlated, and other cores are frozen. On 14 small reactions of ours, the local approximation was 0.014 eV (0.6% of their mean size) from canonical CCSD(T) on average, and at most 0.04 eV (3%), and bound every complex a little too weakly.", "charges_and_bond_orders": "Charges, Wiberg's bond orders (both in intrinsic atomic orbitals) and frontier levels are ωB97M-V's in SMD. Atoms are numbered by their lines in that point's own structure, and angles are in degrees.", "free_energies": "A free energy adds to each method's energy the zero-point and thermal terms of a rigid rotor and harmonic oscillator, with Grimme's free-rotor entropy for soft modes, at 1 mol/L. Each state is the lowest arrangement that was found for it, with no symmetry number or entropy of conformers, so values are for one bond. Changes of conformer and of hydrogen bonds, the moves of protons away from an intermediate's centre or within the reactants' and products' complexes, and a metal's uptake of water are all taken to be fast.", "barriers_and_rates": "The barrier is the largest rise in free energy along the path, from the separate reactants, their complex, or any intermediate that is reached before that rise's top. B3LYP-D4, with estimated thermal terms, judges which minima off the path are so reached. But where such a minimum seemed deep enough to raise the barrier, and its way in lay within about 30 kJ/mol of that top, ωB97M-V at 25 °C settles it for all methods. Every method's barrier is along the path that is lowest by ωB97M-V, which needn't be its own lowest. Rates are Eyring's, with no tunnelling or recrossing. The continuum is that of pure water at 25 °C at every temperature, which is a rough stand-in for a hot or concentrated bath, and its own entropy is counted in the energy. Bringing molecules together costs a gas's entropy here, so a barrier from the separate reactants probably grows too fast with temperature, by roughly 15 kJ/mol in 100 K, and these rates give no reliable activation energy."}, "known_errors": "These calculations missed their check against measurements, in every method. On 31 measured rates of molecules in water, ωB97M-V's barriers are 13 kJ/mol (17%) off on average, which is over a hundredfold in rate. It orders 49 of 53 clearly different pairs of molecules' rates rightly, but its differences are about as far off as the measured ones are large. Against 19 etch rates of Si, Ge and their compounds, each taken as one site's barrier, it's 27 kJ/mol (30%) off, and orders only 16 of 21 clear pairs rightly, so it doesn't predict selectivities. Its 22 activation energies are 30 kJ/mol (51%) too low on average. No molecule tested an oxidation, fluoride's attack on Si, or any bond of Si or Ge but Si–O, and nothing tested HfO₂, ZrO₂, a low-k film or any III–V compound but AlN. For metals, ωB97M-V's barriers are 15 kJ/mol (29%) too low on average for eight exchanges on dissolved Al and Ga. Against nine etch rates of metals' oxides they are 44 (54%) too low, and order only 8 of 14 clear pairs rightly. Water's own path also runs in such a bath, so a barrier above water's doesn't mean that this etchant slows the step. In our own tests, three new searches in place of the one, with an earlier and less thorough way of following them up, moved 102 barriers by 4 kJ/mol (6%) on average, 13 of them by over 10, and by at most 26. Converging and vibrating the structures again in a triple-zeta basis on every atom moved 21 smaller cases' barriers by 1.2 kJ/mol (1.4%) on average, and by at most 4. The forces leave out the grid's response. Adding it, on a finer grid, moved 34 structures' free energies by 0.3 kJ/mol on average (0.4% of a typical barrier), and by at most 3.", "separate_reactants": {"about": "The zero of every level is the cluster alone at 1 mol/L, and the etchant together with its waters at 1 mol/L, each in the continuum. The cluster's form has NH₃(In) and OH(In) in place of the named form's NH₂(In) and OH₂(In), since none was found that is clearly lower by ωB97M-V. Its metal has taken up no more water there, so the other levels include any that it then binds.", "cluster": {"centre": "In2", "centre's_charge": 1.39, "centre's_neighbours": [{"atoms": "In2–N1", "group": "NH₃, which leaves", "length_ang": 2.212, "bond_order": 0.4, "charge": -0.82, "hydrogen_bonds_accepted": 0}, {"atoms": "In2–O3", "group": "OH", "length_ang": 2.044, "bond_order": 0.6, "charge": -0.99, "hydrogen_bonds_accepted": 0, "angle_from_the_leaving_atom": 104}, {"atoms": "In2–Cl4", "group": "Cl", "length_ang": 2.409, "bond_order": 0.71, "charge": -0.52, "hydrogen_bonds_accepted": 0, "angle_from_the_leaving_atom": 106}, {"atoms": "In2–Cl5", "group": "Cl", "length_ang": 2.409, "bond_order": 0.71, "charge": -0.53, "hydrogen_bonds_accepted": 0, "angle_from_the_leaving_atom": 106}], "highest_filled_eV": -10.708, "lowest_empty_eV": 0.014}, "etchant_with_its_waters": {"molecules": "OH⁻ + 3 H₂O", "highest_filled_eV": -9.85}}, "mechanism": "hydrolysis, in which the metal's uptake of water isn't counted as a step of its own", "lowest_path_found": [{"point": "the reactants' complex", "molecules": "InH₅NO₂Cl₂⁻ + 3 H₂O", "free_energy_at_25_C_kJ_per_mol": {"ωB97M-V": -43.4, "PBE0-D3(BJ)": -34.8, "r²SCAN-D4": -44.3, "LC-ωPBE-D3(BJ)": -34.9, "ωB97M-V in C-PCM": -61.2}, "energy_without_thermal_terms_by_ωB97M-V_kJ_per_mol": -114.2, "centre": "In2", "centre's_charge": 1.32, "centre's_neighbours": [{"atoms": "In2–N5", "group": "NH₃, which leaves", "length_ang": 2.305, "bond_order": 0.31, "charge": -0.81, "hydrogen_bonds_accepted": 0}, {"atoms": "In2–O1", "group": "OH", "length_ang": 2.1, "bond_order": 0.49, "charge": -0.95, "hydrogen_bonds_accepted": 1, "angle_from_the_leaving_atom": 85}, {"atoms": "In2–Cl3", "group": "Cl", "length_ang": 2.537, "bond_order": 0.58, "charge": -0.6, "hydrogen_bonds_accepted": 0, "angle_from_the_leaving_atom": 172}, {"atoms": "In2–Cl4", "group": "Cl", "length_ang": 2.462, "bond_order": 0.65, "charge": -0.57, "hydrogen_bonds_accepted": 0, "angle_from_the_leaving_atom": 90}, {"atoms": "In2–O6", "group": "OH", "length_ang": 2.11, "bond_order": 0.46, "charge": -0.91, "hydrogen_bonds_accepted": 2, "angle_from_the_leaving_atom": 84}], "imaginary_modes_counted_as_real_per_cm": ["37i"]}, {"point": "saddle 1", "what": "Between the two ends of its descents, In2–N5 breaks.", "unstable_mode_per_cm": "120i", "that_mode_mostly_changes": ["In2–N5"], "free_energy_at_25_C_kJ_per_mol": {"ωB97M-V": -2.1, "PBE0-D3(BJ)": 4.3, "r²SCAN-D4": -2.1, "LC-ωPBE-D3(BJ)": 7.4, "ωB97M-V in C-PCM": -17.4}, "energy_without_thermal_terms_by_ωB97M-V_kJ_per_mol": -71.8, "centre": "In2", "centre's_charge": 1.31, "centre's_neighbours": [{"atoms": "In2–N5", "group": "NH₃, which leaves", "length_ang": 3.141, "bond_order": 0.08, "charge": -0.84, "hydrogen_bonds_accepted": 1}, {"atoms": "In2–O1", "group": "OH", "length_ang": 2.081, "bond_order": 0.49, "charge": -0.9, "hydrogen_bonds_accepted": 2, "angle_from_the_leaving_atom": 76}, {"atoms": "In2–Cl3", "group": "Cl", "length_ang": 2.432, "bond_order": 0.69, "charge": -0.53, "hydrogen_bonds_accepted": 0, "angle_from_the_leaving_atom": 82}, {"atoms": "In2–Cl4", "group": "Cl", "length_ang": 2.435, "bond_order": 0.69, "charge": -0.54, "hydrogen_bonds_accepted": 0, "angle_from_the_leaving_atom": 169}, {"atoms": "In2–O8", "group": "OH", "length_ang": 2.063, "bond_order": 0.54, "charge": -0.95, "hydrogen_bonds_accepted": 1, "angle_from_the_leaving_atom": 64}], "other_imaginary_modes_counted_as_real_per_cm": ["20i"]}, {"point": "the products' complex", "molecules": "InH₄O₃Cl₂⁻ + NH₃ + 2 H₂O", "free_energy_at_25_C_kJ_per_mol": {"ωB97M-V": -21.3, "PBE0-D3(BJ)": -11.4, "r²SCAN-D4": -25.5, "LC-ωPBE-D3(BJ)": -8.9, "ωB97M-V in C-PCM": -44.2}, "energy_without_thermal_terms_by_ωB97M-V_kJ_per_mol": -93.4, "centre": "In2", "centre's_charge": 1.32, "centre's_neighbours": [{"atoms": "In2–N5", "group": "NH₃, which leaves", "length_ang": 4.123, "bond_order": 0, "charge": -0.81, "hydrogen_bonds_accepted": 1}, {"atoms": "In2–O1", "group": "OH₂", "length_ang": 2.292, "bond_order": 0.27, "charge": -0.78, "hydrogen_bonds_accepted": 0}, {"atoms": "In2–Cl3", "group": "Cl", "length_ang": 2.447, "bond_order": 0.66, "charge": -0.56, "hydrogen_bonds_accepted": 0}, {"atoms": "In2–Cl4", "group": "Cl", "length_ang": 2.54, "bond_order": 0.57, "charge": -0.61, "hydrogen_bonds_accepted": 0}, {"atoms": "In2–O6", "group": "OH", "length_ang": 2.092, "bond_order": 0.5, "charge": -0.96, "hydrogen_bonds_accepted": 1}, {"atoms": "In2–O7", "group": "OH", "length_ang": 2.099, "bond_order": 0.49, "charge": -0.96, "hydrogen_bonds_accepted": 1}]}], "barrier": {"at_25_C_kJ_per_mol": {"ωB97M-V": 41.3, "PBE0-D3(BJ)": 39.1, "r²SCAN-D4": 42.3, "LC-ωPBE-D3(BJ)": 42.3, "ωB97M-V in C-PCM": 43.8}, "range_over_the_methods_kJ_per_mol": 4.7, "that_range_as_percent_of_ωB97M-V's_barrier": 11, "by_ωB97M-V_it_runs": "from the reactants' complex to saddle 1", "its_parts_by_ωB97M-V_kJ_per_mol": {"energy_in_a_vacuum": 22.4, "the_continuum": 20.1, "zero_point_energy": -2.2, "thermal_enthalpy": -1.1, "minus_T_times_entropy": 2.1}, "the_same_rise_by_the_structures'_B3LYP-D4_kJ_per_mol": 41.7}, "rates": [{"celsius": 25, "barrier_by_ωB97M-V_kJ_per_mol": 41.3, "log10_of_the_rate_per_second_with_1_mol_per_L_of_etchant": {"ωB97M-V": 5.6, "PBE0-D3(BJ)": 5.9, "r²SCAN-D4": 5.4, "LC-ωPBE-D3(BJ)": 5.4, "ωB97M-V in C-PCM": 5.1}}, {"celsius": 80, "barrier_by_ωB97M-V_kJ_per_mol": 41.7, "log10_of_the_rate_per_second_with_1_mol_per_L_of_etchant": {"ωB97M-V": 6.7, "PBE0-D3(BJ)": 7.0, "r²SCAN-D4": 6.6, "LC-ωPBE-D3(BJ)": 6.6, "ωB97M-V in C-PCM": 6.3}}], "net_reaction": {"about": "That bond's reaction with the neutral reagent, between separate molecules in the continuum with no explicit water, each at 1 mol/L but for water, which is pure. The form of [NH2][In](<-[OH2])([Cl])[Cl] that is used has NH₃(In) and OH(In) in place of the named form's NH₂(In) and OH₂(In), since none was found that is clearly lower by ωB97M-V. Against eight measured equilibria, ωB97M-V's net reactions are 28 kJ/mol (109%) too favourable for the four in which HF replaces a borate's OH, and 6 (47%) off on average for the rest.", "smiles": "O + [NH2][In](<-[OH2])([Cl])[Cl] >> N + [OH][In](<-[OH2])([Cl])[Cl]", "free_energy_at_25_C_kJ_per_mol": {"ωB97M-V": 43.0, "PBE0-D3(BJ)": 46.8, "r²SCAN-D4": 43.5, "LC-ωPBE-D3(BJ)": 48.6, "CCSD(T)": 43.3, "ωB97M-V in C-PCM": 47.8}, "energy_without_thermal_terms_by_ωB97M-V_kJ_per_mol": 55.4}, "starts_in_the_search": 11111, "series": ["InCl₂(H₂O) bound to an element of group V, in which what changes is the group that leaves", "InCl₂(H₂O)–NH₂ with each etchant"], "structures_ang": {"the separate cluster": ["N 1.409 0.101 0.429", "In -0.734 -0.226 -0.012", "O -1.069 0.912 -1.676", "Cl -1.932 0.441 1.968", "Cl -0.976 -2.603 -0.320", "H 1.717 -0.446 1.240", "H 1.602 1.088 0.631", "H 1.998 -0.170 -0.366", "H -2.014 0.902 -1.893"], "the reactants' complex": ["O 1.455 0.290 -1.886", "In -0.358 0.885 -1.010", "Cl -1.654 0.426 -3.142", "Cl -0.798 3.305 -0.887", "N 0.851 1.000 0.949", "O -1.655 -0.328 0.130", "O -2.334 1.055 2.335", "O 2.299 -1.818 -0.502", "O -0.041 -2.383 0.958", "H 1.305 0.079 -2.820", "H 0.265 1.330 1.720", "H 1.655 1.629 0.881", "H 1.205 0.077 1.212", "H -2.405 -0.618 -0.410", "H -2.330 1.983 2.059", "H -2.112 0.549 1.506", "H 2.522 -2.526 -1.123", "H 2.006 -1.048 -1.076", "H -0.658 -1.669 0.662", "H 0.782 -2.217 0.447"], "saddle 1": ["O 1.166 -0.814 0.756", "In 1.010 -0.210 -1.230", "Cl 0.469 -2.160 -2.578", "Cl 3.211 0.540 -1.957", "N -1.974 -0.574 -0.321", "O 0.068 1.209 2.267", "O 0.228 3.245 0.306", "O -0.230 1.401 -1.581", "O -0.190 -3.151 0.944", "H 0.122 1.967 1.645", "H 2.099 -0.933 0.997", "H -1.608 -1.417 0.129", "H -2.674 -0.886 -0.997", "H 0.464 0.461 1.757", "H 1.144 3.546 0.209", "H 0.090 2.591 -0.438", "H -1.065 1.009 -1.251", "H -2.476 -0.056 0.405", "H 0.337 -2.309 0.912", "H -0.190 -3.460 0.026"], "the products' complex": ["O -0.565 0.621 1.020", "In -0.122 -1.613 0.772", "Cl 0.205 -1.754 3.193", "Cl 0.228 -4.071 0.237", "N 1.673 2.077 1.169", "O 1.550 -1.005 -0.328", "O -2.078 -1.626 0.010", "O 0.641 0.629 -2.301", "O -2.058 0.625 -1.366", "H 0.284 1.194 1.071", "H 0.998 0.025 -1.597", "H 2.420 1.538 1.611", "H 1.588 2.951 1.693", "H 1.980 -1.791 -0.696", "H -1.056 0.911 0.220", "H -2.246 -2.480 -0.417", "H -0.309 0.701 -2.085", "H 2.006 2.325 0.233", "H -2.933 1.019 -1.496", "H -2.206 -0.274 -0.946"]}, "run_times": ["search by a learned potential (OrbMol-v2) plus a model of solvation, 7 runs (9 to 20 atoms): 28 to 1,261 s each on 16 vCPUs (AMD EPYC, Intel Xeon).", "convergence of saddles, with the descents to their ends, by B3LYP-D4 in C-PCM water, in PySCF, 2 runs (20 atoms): 343 to 367 s each on 8 vCPUs (AMD EPYC).", "relaxation of the lowest candidates by B3LYP-D4 in C-PCM water, in PySCF, 3 runs (20 atoms): 102 to 385 s each on 8 vCPUs (AMD EPYC).", "vibrations by B3LYP-D4 in C-PCM water, in PySCF, 3 runs (20 atoms): 393 to 689 s each on 16 vCPUs (AMD EPYC).", "def2-TZVPD single points in PySCF, in four functionals in SMD water, and in ωB97M-V also in C-PCM and a vacuum, 9 runs (3 to 20 atoms): 14 to 654 s each on 4 vCPUs (AMD EPYC, Intel Xeon).", "search by a learned potential (OrbMol-v2) plus a model of solvation, 4 runs (3 to 9 atoms): 10 to 190 s each on 4 vCPUs (AMD EPYC).", "relaxation of the lowest candidates by B3LYP-D4 in C-PCM water, in PySCF, 5 runs (3 to 11 atoms): 17 to 151 s each on 4 vCPUs (AMD EPYC, Intel Xeon).", "vibrations by B3LYP-D4 in C-PCM water, in PySCF, 5 runs (3 to 11 atoms): 7 to 158 s each on 4 vCPUs (AMD EPYC)."]}